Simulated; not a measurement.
{"formula": "Ni3Sn", "space_group": "Pm-3m", "property": "electric field gradients and quadrupole couplings", "method": {"name": "r²SCAN", "program": "our DFT code", "known_error": "In our tests on 74 crystals, 83 quadrupole couplings of various elements lay typically 10% from the measured ones, and within 25% four times in five, though small ones can be far off."}, "notes": ["The gradients are for atoms at rest. Vzz is the tensor's principal value of largest size. A coupling is the size of eQVzz/h, for the isotope's tabulated quadrupole moment Q (Stone, IAEA, INDC(NDS)-0833, 2021).", "Spin–orbit coupling is left out, which can move the gradients at and beside Sn. In our tests it moved some heavy elements' by next to nothing, and Bi's in Bi₂Se₃ by over half.", "The gradient at Ni is less sure than the known error says. In our repeats of gradients over 0.3 × 10²¹ V/m² that passed our other checks, our DFT code's and VASP's sizes differed by over a quarter at 17 of 48 sites of Ni and 12 of 44 of Ir, against 4% of all others."], "structure": {"cell": {"a": 3.688}, "sites": [["Ni", "3c", 0, 0.5, 0.5], ["Sn", "1a", 0, 0, 0]], "relaxed_in": "r²SCAN", "starting_structure": "a measured one from the Crystallography Open Database"}, "values": {"sites": {"Ni": {"Vzz_1e21_V_per_m2": -3.99, "asymmetry": 0.0, "Vzz_axis": "along ⟨100⟩", "isotope": "61Ni", "quadrupole_coupling_size_MHz": 15.6, "highest_NQR_line_MHz": 7.82}, "Sn": {"Vzz_1e21_V_per_m2": 0.0}}}, "ground_state": {"method": "r²SCAN", "program": "our DFT code", "energy_above_hull_meV_per_atom": 6, "magnetic_order": "none"}, "notes_on_the_results": {"notes": ["By Löwdin's projections, Ni's d orbitals hold 8.92 electrons, and dxy + dx²−y² − (dxz + dyz)/2 − dz² is −0.02, with z along the axis of Vzz. These counts move charge from anions to cations, so they compare only between sites with like neighbours, and to about 0.03 electron. A positive imbalance makes Vzz more positive, but uneven p orbitals, which aren't counted, often outweigh it."]}, "run_times": {"this_property": ["Our DFT code, r²SCAN single point with electric field gradients, 2 runs (4 atoms): 14 s (8,788 k-points) and 34 s (21,296 k-points) on 4 vCPUs (AMD EPYC).", "Our DFT code, r²SCAN single point (4 atoms, 4,394 k-points): 12 s on 4 vCPUs (AMD EPYC).", "Together these used 4.0 vCPU-minutes."]}}